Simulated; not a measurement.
{"step": "Si2H6* → SiH3SiH2* + H*", "covered_by": "CO*, 10 in the cell, or 8.6 a nm²", "face": "NiSi(111)", "about": "Part of a network of reactions for the thermal atomic layer deposition of NiSi on itself. The slab was cut from the crystal at rev-vdW-DF2's lattice (a = 5.156, b = 3.364, c = 5.600 Å), and is 8.2 Å thick, with its lowest 57% of atoms held and Ni and Si outermost. In rev-vdW-DF2 it had the lowest surface energy, by only 1 to 3%, of 39 endings of 9 low-index faces that aren't polar, each in its smallest cell, at chemical potentials midway between those of the film's equilibria with its two neighbouring solids. In rev-vdW-DF2's tests of this slab with Cl, CO and an adatom, a finer k-mesh than the energies' moved an energy of adsorption by up to 0.01 eV (0.8%), a wider cell (where the site was the same) by 0.009 eV (0.7%), and more held layers by 0.03 eV (2.3%), where the percentages are of those energies' mean size.", "method": "Plane-wave PAW DFT in our DFT code. rev-vdW-DF2 made the structures and vibrations, from starts that learned potentials proposed, and r²SCAN+rVV10, optB88-vdW and RPBE are single points on those structures. optB88-vdW is close kin to rev-vdW-DF2, so their agreement shows little. RPBE has no dispersion, so it binds large fragments too weakly, to the slab and to each other. A star marks what is adsorbed. Energies are electronic, with no zero-point energy unless they say so. PET-MAD ran with D3 dispersion. The slab is Ni42Si48, with its lowest 51 atoms held, in a cell of 1.16 nm² by 27.5 Å, with a dipole correction. Its k-mesh is 2×2 shifted for structures and 3×3 shifted for energies, which are extrapolated from a Gaussian smearing of 0.2 eV. Each energy had a search for lower electronic states. rev-vdW-DF2's also tested for a magnet, and the other methods have spin only where it found one. In a bond or a structure the slab's atoms are marked (s) and the layer's (l), and z is from the slab's highest atom under the layer alone. Atoms count as bonded within 1.22 times the sum of their covalent radii plus 0.1 Å, and hollows of different stacking aren't told apart. Wavenumbers are with the slab held still, so by the reduced mass the stretch of a bond to one of its atoms is too low, by up to about half where that atom is much the lighter. The layer is held still too, so the stretch of a heavy atom's bond to one of its light atoms can be several times too low. The layer's copies are spectators, and whatever the equation names is added to them. Every structure has that same count, which stay whole on the slab but are arranged anew, and its energy is taken against the layer alone, as its own search arranged it, which needn't be the lowest way. What is added can squeeze the spectators into the rest of a small cell, which can cost more than on a wide face at this coverage. Only a metal atom that is added, bare or in a complex, may bond to spectators, and not if one of its ligands is their like. Any other bond to one counts as another species, and so as another step. Whether such a layer would form, or last at a process's temperature, isn't tested here. Each reactant and product is at its lowest found, in a cell of its own with the whole layer. But Si2H6* was sought by landing the free molecule, so a lower form may lie behind a barrier. A path may pass through such a form, and the values still count from the given one.", "the_layer_alone_in_rev-vdW-DF2": {"copies_by_their_bonds": {"C to 1 Ni": 6, "C to 2 Si": 2, "C to 1 Ni and 3 Si; O to 1 Si": 2}, "it_rebuilds_the_face": "It moves atoms of the slab by up to about 0.8 Å."}, "search": "The learned potential PET-MAD began 18 scans and 40 guesses with the bonds half made, tried tops in 80 further arrangements of the spectators, and refined the lowest. DFT tried 3 of its lowest paths, and a lower one may exist. Moves between sites, of the spectators too, are taken to be faster than the step.", "known_errors": ["Against 15 barriers of small molecules on Ru, Rh, Ir and NiAl, derived from measurements (three are those of functionals that match molecular beams, one of them RPBE), the mean absolute error was 0.41 eV (46% of the mean size) in rev-vdW-DF2, 0.50 (55%) in r²SCAN+rVV10, 0.35 (39%) in optB88-vdW and 0.16 (18%) in RPBE. On average rev-vdW-DF2 put the 7 from the gas 0.56 eV (77%) too low, the 5 splittings on the surface 0.29 eV (31%) too low and the 3 recombinations 0.28 eV (22%) too high. In rev-vdW-DF2, 29 differences between them of over 0.2 eV (0.87 on average) were 58% off, and 86% had the right sign. So rev-vdW-DF2 missed our pass mark (0.2 eV and 25%, with differences under 50% off and 85% right in sign). RPBE met it. Trends between faces are barely tested. No measured case had a halogen, a precursor or a large ligand, or was on Mo or a silicide.", "That check is of clean faces. Among spectators only two values were checked, water's binding among O on Ru and CO's barrier to burning among O on Rh (with 0.44 of a layer, against the measured 0.5), and the mean absolute error was 0.18 eV (20% of the mean size) in rev-vdW-DF2, 0.33 (37%) in r²SCAN+rVV10, 0.18 (21%) in optB88-vdW and 0.27 (30%) in RPBE. These are too few for a pass.", "A lower arrangement may exist. A fragment that is no step's reactant has seldom had such a start.", "Of 161 random states and tops on covered faces, a search twice as long from another seed found one lower by over 0.1 eV for 29 (18%), by 1.12 eV at most, and only a higher one for 25. It found one for 1 of the 2 that had none.", "In 14 random cases with no spin in the narrower cells, VASP's r²SCAN+rVV10 gave the saddles' heights over their two ends within 0.008 eV of this program's on average (1.0% of their mean size), and 0.04 eV at worst."], "outcome": "The top is a saddle that was converged on DFT's forces, with a negative curvature along its mode. DFT relaxations from its two sides gave the structures before and after it. Those could stop at 0.05 eV/Å, so either may be a shelf and no true minimum.", "top_above_the_reactants_eV": {"covered": {"rev-vdW-DF2": 1.19, "r²SCAN+rVV10": 1.27, "optB88-vdW": 1.31, "RPBE": 1.54, "range": "0.35 eV, 26% of their mean size (0.12 eV without RPBE)"}, "clean": {"rev-vdW-DF2": -0.01, "r²SCAN+rVV10": -0.08, "optB88-vdW": -0.05, "RPBE": -0.1}}, "top_above_the_free_molecule_eV": {"covered": {"rev-vdW-DF2": 0.84, "r²SCAN+rVV10": 0.92, "optB88-vdW": 0.83, "RPBE": 1.85, "range": "1.02 eV, 92% of their mean size (0.09 eV without RPBE)", "signs": "agree"}, "clean": {"rev-vdW-DF2": -0.46, "r²SCAN+rVV10": -0.67, "optB88-vdW": -0.36, "RPBE": 0.28}}, "top_above_the_products_eV": {"covered": {"r²SCAN+rVV10": 1.06, "optB88-vdW": 1.18, "RPBE": 1.26}, "clean": {"rev-vdW-DF2": 1.24, "r²SCAN+rVV10": 1.26, "optB88-vdW": 1.4, "RPBE": 1.31}}, "reaction_energy_eV": {"covered": {"r²SCAN+rVV10": 0.21, "optB88-vdW": 0.13, "RPBE": 0.28, "signs": "agree"}, "clean": {"rev-vdW-DF2": -1.25, "r²SCAN+rVV10": -1.34, "optB88-vdW": -1.45, "RPBE": -1.41}}, "rise_of_the_top_from_the_clean_face_eV": {"rev-vdW-DF2": 1.31, "r²SCAN+rVV10": 1.6, "optB88-vdW": 1.18, "RPBE": 1.57, "range": "0.42 eV, 30% of their mean size (0.42 eV without RPBE)", "signs": "agree"}, "rates": {"about": "By transition-state theory, at kT/h over the highest in free energy of the top and the two sides, with no tunnelling, diffusion or count of equivalent paths. Where two fragments meet, a constant is per site, and is to be multiplied by both coverages. The adsorbate's atoms vibrate harmonically on a rigid slab, with imaginary modes and those under 50 cm⁻¹ raised to that, which understates the entropy of what is loosely bound. They leave out the layer's own vibrations and the entropy of its arrangements.", "°C": [200, 300, 400], "forward": {"rev-vdW-DF2_zero_point_change_to_the_top_eV": -0.06, "rev-vdW-DF2_prefactor_over_the_top_at_300_°C_per_s": "4.4e+11", "log10_rate_constant_per_s": {"rev-vdW-DF2": [-0.3, 1.8, 3.2], "r²SCAN+rVV10": [-1.2, 1.0, 2.6], "optB88-vdW": [-1.6, 0.7, 2.4], "RPBE": [-4.1, -1.3, 0.6], "range_without_RPBE": [1.3, 0.8]}}, "backward": {"rev-vdW-DF2_zero_point_change_to_the_top_eV": -0.09, "rev-vdW-DF2_prefactor_over_the_top_at_300_°C_per_s": "1.5e+13", "log10_rate_constant_per_s": {"rev-vdW-DF2": [2.4, 4.3, 5.7], "r²SCAN+rVV10": [2.8, 4.6, 6.0], "optB88-vdW": [1.5, 3.6, 5.1], "RPBE": [0.6, 2.9, 4.5], "range": [2.2, 1.7, 1.5], "range_without_RPBE": [1.3, 1.0, 0.9]}}, "from_the_gas": {"about": "Of an ideal gas that is trapped at every collision, and then either leaves or takes this step, on 15 sites a nm². It assumes a free way to where the path begins, which may be a ready hole in the layer, so the real chance may be orders of magnitude lower.", "collisions_per_site_and_s_at_10_Pa": [10000.0, 9300.0, 8600.0], "log10_chance_per_collision_if_the_way_in_is_free": {"rev-vdW-DF2": [-12.8, -11.1, -9.9], "r²SCAN+rVV10": [-13.6, -11.8, -10.5], "optB88-vdW": [-12.6, -10.9, -9.8], "RPBE": [-23.5, -20.0, -17.4], "range": [10.9, 9.1, 7.6], "range_without_RPBE": [1.0, 0.9, 0.7]}}}, "in_rev-vdW-DF2": {"apart": {"Si2H6*": "it lies clear of the slab", "H*": "H to 1 Si", "SiH3SiH2*": "Si to 1 Si"}, "along_the_path": {"before": {"eV_against_the_top_on_the_structures_mesh": -0.76, "parting_Si5–H7_Å": 1.58, "bonded": "H to 1 Si"}, "top": {"eV_against_the_top_on_the_structures_mesh": 0.0, "parting_Si5–H7_Å": 1.77, "bonded": "Si to 1 Si; H to 1 Si"}, "after": {"eV_against_the_top_on_the_structures_mesh": -1.01, "parting_Si5–H7_Å": 2.84, "bonded": "Si to 1 Si; H to 1 Ni and 1 Si"}}, "at_the_top": {"bonds_to_the_slab_Å": {"Si5–Si(s)": [2.61], "H7–Si(s)": [1.66]}, "own_bonds_Å": {"Si1–H2": 1.5, "Si1–H3": 1.49, "Si1–H4": 1.48, "Si1–Si5": 2.37, "Si5–H6": 1.5, "Si5–H7": 1.77, "Si5–H8": 1.49}, "bader_charge_e": -0.11, "bader_charges_e": {"Si1": 2.15, "H2": -0.63, "H3": -0.62, "H4": -0.62, "Si5": 1.47, "H6": -0.6, "H7": -0.64, "H8": -0.61}, "work_function_eV": {"the_layer_alone": 5.61, "with_it": 5.16}, "wavenumbers_cm-1": "439i 58 75 121 132 207 220 343 387 462 517 627 704 737 823 882 915 918 1336 2142 2162 2185 2198 2221", "to_the_nearest_spectators_Å": ["H8–O(l) 2.43", "H6–C(l) 2.62", "Si1–O(l) 3.08"], "structure_Å": "Si1 0.00 0.00 4.29; H2 -0.73 0.86 5.27; H3 1.46 0.09 4.53; H4 -0.51 -1.39 4.34; Si5 -0.62 1.17 2.32; H6 -2.08 1.42 2.49; H7 -1.11 1.26 0.62; H8 0.07 2.49 2.31; Si(s) 0.14 0.40 -0.05; O(l) -0.72 4.77 2.02; C(l) -4.55 1.38 1.61; O(l) 1.71 -1.95 2.63"}}, "notes": ["Si2H6* is bound differently on the clean face (Si to 2 Ni and 1 Si; H to 1 Ni (×2)), so the two faces' values are of unlike states.", "The clean face's top is no saddle.", "Where a top lies below the reactants or the products, the barrier is only the rise to the higher of those.", "In RPBE the reactant lies above the free molecule at this structure, so barriers and rates from that state mean little there."], "doubts": ["Some of these results are doubtful; see the notes after them."], "notes_on_the_results": {"doubts": ["Si2H6*, with the layer, moves an atom of the slab by about 0.85 Å, so it doesn't simply lie on the face as that was cut.", "In rev-vdW-DF2 3 of 5 starts of Si2H6* on the clean face didn't stay as they were. The lowest of those became SiH3SiH2* + H*, 0.91 eV below the given state, which may be short-lived.", "H*, with the layer, moves an atom of the slab by about 0.84 Å, so it doesn't simply lie on the face as that was cut.", "SiH3SiH2*, with the layer, moves an atom of the slab by about 1.03 Å, so it doesn't simply lie on the face as that was cut.", "The top, with the layer, moves an atom of the slab by about 0.77 Å, so it doesn't simply lie on the face as that was cut."]}, "run_times": ["a search for a fragment's layers with the learned potential PET-MAD (132 atoms): 4,384 s on 16 vCPUs (AMD EPYC).", "anneals by molecular dynamics, and relaxations with a learned potential, and not DFT (110 atoms): 133 s on one shared H100.", "relaxations with a learned potential, and not DFT (110 atoms): 2 s on one shared H100.", "rev-vdW-DF2 relaxation of a slab in our DFT code, 5 runs (110 atoms): 96 to 264 s each on 16 vCPUs (AMD EPYC, Intel Xeon).", "rev-vdW-DF2 single point on a slab in our DFT code, with a search for lower electronic states, 4 runs (110 to 118 atoms): 45 to 464 s each on 16 vCPUs (AMD EPYC, Intel Xeon).", "a search for a fragment's poses with the learned potential PET-MAD (98 atoms): 560 s on 16 vCPUs (AMD EPYC).", "a search for a step's saddles with the learned potential PET-MAD, 2 runs (98 to 118 atoms): 1,017 to 2,212 s each on 16 vCPUs (AMD EPYC).", "a search for a fragment's poses among spectators with the learned potential PET-MAD (118 atoms): 1,120 s on 16 vCPUs (AMD EPYC).", "rev-vdW-DF2 search for a saddle and its ends in our DFT code, with the learned potential PET-MAD choosing the steps (118 atoms): 856 s on 16 vCPUs (AMD EPYC).", "r²SCAN+rVV10 single point on a slab in our DFT code, with a search for lower electronic states, 2 runs (110 to 118 atoms): 159 to 196 s each on 16 vCPUs (AMD EPYC).", "optB88-vdW single point on a slab in our DFT code, with a search for lower electronic states, 2 runs (110 to 118 atoms): 88 to 102 s each on 16 vCPUs (AMD EPYC).", "RPBE single point on a slab in our DFT code, with a search for lower electronic states, 2 runs (110 to 118 atoms): 47 to 96 s each on 16 vCPUs (AMD EPYC, Intel Xeon).", "rev-vdW-DF2 force constants of an adsorbate by finite differences in our DFT code, 2 runs (118 atoms): 481 to 537 s each on 16 vCPUs (AMD EPYC, Intel Xeon)."]}